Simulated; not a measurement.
{"formula": "CaInGa6", "space_group": "Pmm2", "property": "plasma frequency and Fermi velocity", "method": {"name": "r²SCAN", "program": "The DFT code and BoltzTraP2 26.3.1", "known_error": "In our tests on 28 metals, its plasma frequencies missed the measured ones by 13% in the median and were mostly too high, most of all in the magnets Fe and FeSn, at 1.7 and 2.6 times the measured."}, "notes": ["BoltzTraP2 interpolated the bands from 1428 irreducible k-points. The sums over the Fermi surface are at 300 K, without spin–orbit coupling. The plasma frequency is Drude's, unscreened. All electrons are taken to have one mean free path λ, which isn't calculated. Correlations that make electrons heavier are left out."], "structure": {"cell": {"a": 4.028, "b": 5.909, "c": 6.924}, "sites": [["Ca", "1a", 0, 0, 0], ["In", "1d", 0.5, 0.5, 0.1059], ["Ga", "1b", 0, 0.5, 0.7808], ["Ga", "1c", 0.5, 0, 0.3424], ["Ga", "2g", 0, 0.2822, 0.4182], ["Ga", "2h", 0.5, 0.2221, 0.6936]], "relaxed_in": "r²SCAN", "starting_structure": "a calculated one from the Alexandria database"}, "values": {"plasma_frequency_eV": 5.55, "rms_fermi_velocity_1e5_m_per_s": 9.22, "resistivity_times_mean_free_path_1e-16_ohm_m2": 15.6, "lowest_plasma_frequency_eV": 4.08, "highest_plasma_frequency_eV": 6.19, "resistivity_times_mean_free_path_along_best_axis_1e-16_ohm_m2": 12.2, "resistivity_times_mean_free_path_along_worst_axis_1e-16_ohm_m2": 26.5}, "ground_state": {"method": "r²SCAN", "program": "dft", "energy_above_hull_meV_per_atom": 90, "magnetic_order": "none"}, "notes_on_the_results": {"notes": ["The plasma frequency is 6.19 eV along b, 6.12 along a and 4.08 along c, with a root mean square of 5.55. On their own k-mesh, these sums have 0.29 states per eV and atom at the Fermi level.", "The resistivity times λ is 12.2 × 10⁻¹⁶ Ω m² along a, 13.7 along b and 26.5 along c, with a harmonic mean of 15.6."]}, "run_times": {"this_property": ["r²SCAN single point with band energies (8 atoms, 280 k-points, bands at 90 k-points): 26 s on 4 vCPUs (AMD EPYC).", "r²SCAN single point with band energies, 6 runs (8 atoms, 280 k-points): from 12 s (bands at 216 k-points) to 30 s (bands at 1,428 k-points) on 16 vCPUs (AMD EPYC), summing to 1.9 min.", "BoltzTraP2, band interpolation and Boltzmann transport, 4 runs (8 atoms, 6 bands): from 11 s (90 irreducible k-points) to 27 s (1,428 irreducible k-points) on 4 vCPUs (AMD EPYC), summing to 75 s.", "Together these used 37 vCPU-minutes."]}}